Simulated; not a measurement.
{"material": "amorphous SiO₂/largely crystalline HfO₂ with an oxide layer of 50% Bi and 50% La", "family": "dipole layers between amorphous silica and largely crystalline hafnia", "design": {"dopant": "La", "codopant": "Bi", "share": 50}, "added_cations_1e14_per_cm2": {"Bi": 3.63, "La": 3.63}, "method": "Learned potentials made this structure. NEP89 quenched the two films, and PET-MAD relaxed them, and then, with every mass set to 25 u, melted the middle of the stack at 5000 K, held it at 3200 K for 4.5 ps, cooled it to 1400 K in 9 ps and then to 100 K, and relaxed it. r²SCAN at 500 eV (PAW, Γ point, dipole correction) then relaxed it for up to 12 steps, towards 0.12 eV/Å. Atoms tagged 0 stayed where the potentials put them, and those tagged 2 moved as one body. The undoped stacks' and crystalline oxides' values were calculated beforehand in the DFT code, with the same PAW files. A threshold shift is the vacuum step of a blank, which is the same stack with a layer of HfO₂, less this stack's.", "check_against_measurements": "This method missed its check: for six elements, differences between mean shifts were 0.32 V off, where 0.25 was allowed and predicting no change gives 0.44. That supports a large change's direction, and not its size. The other quantities are unchecked. No measured shift was compared for Bi.", "limits": "There is no silicon channel, gate metal or fixed charge, and the layer was put at the interface by hand. The potentials have no explicit long-range electrostatics. PET-MAD's energies favour large dipoles more than r²SCAN's do, so it probably exaggerates differences between layers. The slab's free faces can set its gap. The melt's height is fixed by an assumed volume for each oxide, which the added thickness mostly repeats.", "note": "This is one small glass. Its step scatters from glass to glass by 0.6 to 1.2 V, depending on the layer, so only the mean of many is a prediction. A state's shares are as the DFT code divides it among the atoms, and another division would give other shares.", "zero_of_the_shifts": "The blank only adds HfO₂ to HfO₂, which should shift nothing, yet its vacuum step lies 0.26 ± 0.05 V from that of the stack with no layer, for an unknown cause. So the zero of these shifts is unsure by about that much, and those from the blank were mostly more negative than the measured ones.", "threshold_shift_of_all_cells_V": {"mean": -0.727, "standard_error": 0.077, "cells": 128, "mean_from_the_stack_with_no_layer": -0.463}, "r2SCAN": {"vacuum_step_hafnia_less_silica_eV": -0.707, "slab_gap_eV": 4.104, "highest_filled_state_shares": {"O": 0.82, "Si": 0.0, "Hf": 0.04, "La": 0.02, "Bi": 0.12}, "lowest_empty_state_shares": {"O": 0.48, "Si": 0.01, "Hf": 0.14, "La": 0.07, "Bi": 0.31}, "threshold_shift_V": -0.901, "largest_force_left_eV_per_angstrom": 0.507, "dopants": {"Bi": {"effective_coordination_number": 4.41, "oxygen_bond_angstrom": 2.242, "share_of_its_oxygens_on_Si": 0.44, "share_of_its_oxygens_on_Hf": 0.56}, "La": {"effective_coordination_number": 5.11, "oxygen_bond_angstrom": 2.392, "share_of_its_oxygens_on_Si": 0.44, "share_of_its_oxygens_on_Hf": 0.56}}, "Si_O_Si_bridges": 41, "oxygens_on_one_Si": 13, "O_O_bonds": 0}, "structure_from_the_learned_potentials": {"cell_angstrom": [10.5, 10.5, 30.0], "elements": "O O O Si O Si O Si O O O Si Si O Si O Si O O Si O O O Si Si O O O Si Si O Si O Si O Si O Si O Si O O Si O Si O O O O Si O O O O O O O O O O Si O Si O Si O O O O O Si O Hf Hf O Hf O O O O O O Hf O Hf Hf O Hf O Hf O O O O O Hf Hf Hf O O Hf O Hf O O O O Hf Hf O O O Hf O O O Hf O O Hf O O O Hf O O O O O O Hf O Hf O O O Hf O O Hf O O Hf O O O La O Bi O O O La Bi O Bi La La O O O O Bi O", "tags": "11101001101000111110100100000011100101010110010010110101001111001000111022211212212212111122111211121212112121212212112221222121211121221212122111111111111111111111", "positions_angstrom": [[2.708, 5.585, 10.153], [2.98, 1.264, 12.068], [4.4, 0.232, 10.037], [3.048, 6.274, 8.732], [4.803, 3.902, 10.876], [3.704, 4.766, 6.266], [3.866, 1.414, 7.777], [3.214, 10.41, 11.108], [3.146, 6.577, 12.58], [5.513, 8.206, 5.652], [7.09, 6.138, 14.885], [8.765, 9.824, 6.584], [5.03, 0.634, 8.594], [2.208, 0.648, 5.828], [3.766, 7.989, 13.154], [7.474, 8.674, 14.466], [5.823, 7.693, 9.237], [6.96, 8.989, 9.701], [8.215, 1.03, 10.115], [8.962, 6.721, 6.776], [1.607, 5.525, 14.433], [8.94, 5.704, 8.055], [10.147, 10.12, 5.74], [1.84, 2.361, 12.561], [7.987, 1.631, 8.571], [7.657, 6.452, 5.805], [0.04, 3.918, 9.212], [5.44, 9.821, 7.702], [5.764, 9.775, 6.095], [8.961, 4.293, 8.852], [3.689, 9.182, 12.044], [7.814, 10.101, 13.638], [0.398, 1.347, 9.166], [3.611, 1.467, 6.176], [2.461, 5.691, 5.663], [7.274, 4.492, 15.028], [8.666, 0.412, 7.774], [8.202, 9.892, 10.427], [1.766, 6.825, 7.91], [0.586, 10.234, 9.332], [6.324, 6.992, 7.849], [8.067, 4.342, 10.179], [6.313, 7.578, 14.81], [6.371, 1.542, 8.644], [6.106, 6.777, 6.244], [3.049, 8.388, 14.529], [8.414, 3.063, 7.922], [5.112, 5.533, 5.84], [1.816, 10.028, 10.39], [1.471, 6.856, 6.301], [5.985, 6.765, 10.516], [9.744, 9.487, 9.902], [4.819, 0.511, 5.5], [6.922, 3.765, 13.625], [8.879, 8.308, 7.18], [2.526, 3.979, 12.219], [3.632, 4.993, 7.887], [3.628, 3.132, 5.854], [4.067, 4.659, 14.228], [2.425, 2.998, 9.839], [2.81, 5.222, 13.425], [5.317, 7.6, 13.516], [1.202, 9.896, 6.246], [1.726, 8.403, 5.767], [3.251, 4.147, 10.63], [1.096, 9.805, 7.851], [4.09, 7.516, 8.93], [7.354, 10.024, 5.768], [9.446, 0.897, 17.364], [0.584, 2.43, 11.531], [0.817, 2.693, 9.916], [10.402, 6.494, 6.034], [4.15, 9.362, 24.066], [9.407, 9.357, 24.078], [5.297, 0.609, 24.5], [3.042, 9.4, 20.378], [4.201, 4.134, 20.26], [0.371, 2.357, 22.682], [4.273, 0.612, 20.696], [5.623, 5.861, 22.681], [5.293, 4.112, 24.495], [4.296, 7.687, 20.628], [4.146, 5.859, 24.066], [8.153, 2.358, 22.495], [5.652, 0.548, 19.229], [1.488, 0.609, 22.964], [9.436, 0.516, 20.631], [0.619, 7.763, 18.74], [6.92, 2.082, 18.804], [8.215, 5.93, 20.229], [0.374, 9.359, 22.683], [8.148, 5.861, 22.495], [1.697, 0.612, 20.825], [9.862, 2.609, 19.456], [4.283, 1.98, 18.549], [1.483, 7.608, 22.96], [2.781, 2.397, 17.018], [3.162, 2.374, 20.402], [4.425, 9.422, 18.652], [2.857, 0.614, 24.439], [0.282, 0.704, 19.117], [0.05, 7.604, 24.493], [3.145, 5.929, 20.299], [5.293, 7.61, 24.497], [6.937, 6.173, 18.724], [6.924, 0.534, 20.864], [8.111, 0.61, 24.457], [5.66, 7.703, 19.12], [4.148, 2.359, 24.068], [1.821, 2.237, 18.859], [2.896, 5.856, 22.477], [9.721, 7.614, 17.098], [1.484, 4.107, 22.961], [2.902, 9.37, 22.478], [4.317, 6.287, 18.551], [5.628, 9.362, 22.687], [8.156, 2.224, 20.388], [0.965, 3.772, 16.969], [2.853, 4.11, 24.434], [9.405, 2.355, 24.078], [0.368, 5.856, 22.678], [9.542, 5.237, 18.899], [8.108, 7.61, 24.451], [6.738, 4.11, 22.977], [0.05, 4.106, 24.496], [7.367, 4.093, 20.778], [2.9, 2.357, 22.477], [1.397, 0.876, 16.547], [2.854, 7.611, 24.429], [1.732, 9.561, 18.778], [8.425, 9.245, 20.403], [9.525, 7.516, 20.321], [9.402, 5.855, 24.077], [4.027, 1.267, 15.935], [8.107, 4.108, 24.451], [8.157, 9.367, 22.496], [0.644, 4.092, 18.975], [0.054, 0.606, 24.498], [1.754, 7.726, 20.714], [6.742, 0.61, 22.981], [1.698, 4.048, 20.806], [5.627, 2.36, 22.688], [6.738, 7.61, 22.978], [1.639, 5.887, 18.941], [5.498, 7.817, 16.199], [6.584, 0.614, 13.773], [2.977, 9.607, 16.481], [9.755, 9.416, 18.798], [6.573, 5.035, 11.505], [3.72, 4.121, 17.103], [8.148, 9.73, 12.06], [6.231, 3.82, 16.086], [5.166, 2.335, 14.22], [8.553, 9.445, 16.881], [9.118, 0.046, 14.561], [5.629, 4.059, 18.293], [10.398, 5.732, 15.97], [3.576, 6.203, 16.249], [8.814, 4.243, 15.454], [1.62, 2.326, 14.107], [7.028, 9.397, 18.808], [6.965, 7.669, 20.819], [10.177, 1.833, 15.531], [1.837, 7.557, 17.02]]}, "structure_after_r2SCAN": {"cell_angstrom": [10.5, 10.5, 30.0], "elements": "O O O Si O Si O Si O O O Si Si O Si O Si O O Si O O O Si Si O O O Si Si O Si O Si O Si O Si O Si O O Si O Si O O O O Si O O O O O O O O O O Si O Si O Si O O O O O Si O Hf Hf O Hf O O O O O O Hf O Hf Hf O Hf O Hf O O O O O Hf Hf Hf O O Hf O Hf O O O O Hf Hf O O O Hf O O O Hf O O Hf O O O Hf O O O O O O Hf O Hf O O O Hf O O Hf O O Hf O O O La O Bi O O O La Bi O Bi La La O O O O Bi O", "tags": "11101001101000111110100100000011100101010110010010110101001111001000111022211212212212111122111211121212112121212212112221222121211121221212122111111111111111111111", "positions_angstrom": [[2.66, 5.527, 10.1], [3.015, 1.222, 12.057], [4.419, 0.234, 10.036], [3.048, 6.274, 8.732], [4.856, 3.893, 10.621], [3.704, 4.766, 6.266], [3.866, 1.414, 7.777], [3.237, 10.367, 11.089], [3.215, 6.565, 12.347], [5.513, 8.206, 5.652], [7.124, 5.804, 14.633], [8.765, 9.824, 6.584], [5.03, 0.634, 8.594], [2.208, 0.648, 5.828], [3.883, 7.89, 13.029], [7.612, 8.31, 14.258], [5.822, 7.702, 9.218], [6.952, 8.989, 9.583], [8.212, 0.987, 10.102], [8.962, 6.721, 6.776], [1.478, 5.496, 14.034], [8.94, 5.704, 8.055], [10.147, 10.12, 5.74], [1.953, 2.401, 12.527], [7.987, 1.631, 8.571], [7.657, 6.452, 5.805], [0.04, 3.918, 9.212], [5.44, 9.821, 7.702], [5.764, 9.775, 6.095], [8.961, 4.293, 8.852], [3.781, 9.162, 12.004], [7.785, 9.791, 13.478], [0.37, 1.329, 9.22], [3.611, 1.467, 6.176], [2.461, 5.691, 5.663], [7.23, 4.146, 14.744], [8.666, 0.412, 7.774], [8.2, 9.834, 10.318], [1.766, 6.825, 7.91], [0.596, 10.218, 9.335], [6.324, 6.992, 7.849], [8.073, 4.34, 10.178], [6.384, 7.282, 14.663], [6.371, 1.542, 8.644], [6.106, 6.777, 6.244], [3.174, 8.203, 14.42], [8.414, 3.063, 7.922], [5.112, 5.533, 5.84], [1.831, 9.994, 10.388], [1.471, 6.856, 6.301], [6.006, 6.81, 10.508], [9.756, 9.443, 9.843], [4.819, 0.511, 5.5], [6.931, 3.465, 13.299], [8.879, 8.308, 7.18], [2.674, 3.923, 12.096], [3.632, 4.993, 7.887], [3.628, 3.132, 5.854], [4.039, 4.762, 14.132], [2.429, 2.937, 9.753], [2.828, 5.255, 13.232], [5.418, 7.442, 13.359], [1.202, 9.896, 6.246], [1.726, 8.403, 5.767], [3.293, 4.098, 10.48], [1.096, 9.805, 7.851], [4.09, 7.516, 8.93], [7.354, 10.024, 5.768], [9.207, 0.916, 17.048], [0.649, 2.462, 11.56], [0.82, 2.691, 9.919], [10.402, 6.494, 6.034], [4.185, 9.269, 23.645], [9.442, 9.264, 23.657], [5.332, 0.516, 24.079], [3.084, 9.242, 19.965], [4.263, 4.001, 19.928], [0.406, 2.264, 22.261], [4.29, 0.448, 20.329], [5.657, 5.768, 22.26], [5.328, 4.018, 24.074], [4.352, 7.588, 20.166], [4.181, 5.765, 23.645], [8.188, 2.264, 22.074], [5.683, 0.422, 18.881], [1.523, 0.516, 22.543], [9.5, 0.473, 20.148], [0.506, 7.521, 18.41], [6.999, 1.925, 18.41], [8.272, 5.891, 19.861], [0.409, 9.265, 22.262], [8.183, 5.767, 22.074], [1.72, 0.578, 20.346], [9.93, 2.622, 19.002], [4.437, 1.895, 18.276], [1.518, 7.514, 22.539], [2.457, 2.421, 16.254], [3.193, 2.233, 19.95], [4.451, 9.316, 18.221], [2.892, 0.52, 24.018], [0.368, 0.649, 18.615], [0.085, 7.51, 24.072], [3.253, 5.808, 19.926], [5.328, 7.516, 24.076], [7.104, 6.102, 18.314], [6.988, 0.438, 20.472], [8.146, 0.516, 24.036], [5.765, 7.554, 18.622], [4.182, 2.265, 23.647], [1.904, 2.218, 18.312], [2.931, 5.762, 22.056], [9.4, 7.381, 16.861], [1.519, 4.014, 22.54], [2.937, 9.276, 22.057], [4.462, 6.081, 18.199], [5.663, 9.268, 22.266], [8.237, 2.155, 19.948], [0.856, 3.853, 16.486], [2.888, 4.017, 24.013], [9.44, 2.261, 23.657], [0.403, 5.763, 22.257], [9.848, 5.446, 18.641], [8.143, 7.516, 24.03], [6.773, 4.016, 22.556], [0.085, 4.012, 24.075], [7.473, 4.025, 20.344], [2.935, 2.263, 22.056], [1.174, 0.733, 16.386], [2.889, 7.518, 24.008], [1.747, 9.365, 18.427], [8.468, 9.224, 20.009], [9.549, 7.534, 20.038], [9.437, 5.762, 23.656], [3.83, 1.116, 15.571], [8.142, 4.015, 24.03], [8.192, 9.273, 22.075], [0.76, 4.057, 18.55], [0.089, 0.513, 24.077], [1.782, 7.542, 20.328], [6.777, 0.517, 22.56], [1.744, 3.973, 20.375], [5.662, 2.266, 22.266], [6.772, 7.517, 22.557], [1.916, 5.784, 18.412], [5.656, 7.553, 16.079], [6.484, 0.197, 13.717], [2.856, 9.538, 16.261], [9.816, 9.342, 18.335], [6.536, 5.025, 11.458], [3.659, 3.881, 16.796], [8.106, 9.528, 11.906], [6.18, 3.378, 15.707], [5.165, 2.011, 13.945], [8.454, 9.298, 16.605], [9.084, -0.131, 14.284], [5.566, 3.762, 17.942], [10.16, 5.761, 15.478], [3.313, 6.052, 16.164], [8.754, 3.898, 15.22], [1.832, 2.427, 14.094], [7.08, 9.297, 18.412], [6.994, 7.577, 20.399], [9.874, 1.704, 15.255], [1.453, 7.464, 16.543]]}, "run_times": ["melt and quench of 2 cells with the learned potential PET-MAD, 64 runs (164 atoms): 2,328 to 7,603 s each on 4 vCPUs (AMD EPYC, Intel Xeon).", "r²SCAN relaxation, 128 runs (164 atoms): 131 to 1,027 s each on 16 vCPUs (AMD EPYC, Intel Xeon).", "HSE06 single point, 4 runs (164 atoms): 417 to 1,067 s each on 16 vCPUs (AMD EPYC, Intel Xeon)."]}